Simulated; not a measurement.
{"formula": "AgSbS2", "space_group": "C2/c", "property": "point defect", "of": {"defect": "N on S's site", "site": ["S", "8f", 0.1439, 0.1522, 0.699]}, "method": {"name": "r²SCAN supercell at one k-point, searched from several starting structures in PBEsol, corrected for its size, and set against HSE06's band edges", "program": "VASP 6.6.1, with our DFT code for the band edges and the permittivity, and pydefect 0.10.1 for the correction", "known_error": "Twenty-four acceptors' levels were 0.26 eV from measured ones on average, and mostly too deep; formation energies were 0.5 eV off for Schottky and Frenkel pairs, nearly all in halides, and a like calculation of neutral oxygen vacancies was 0.8 eV off."}, "notes": ["N₂ is taken as no richer than at 1000 K and 1 bar, and all else is at 0 K.", "Only the nearest neighbours are listed, so longer bonds may be left out.", "The remaining notes are on the crystal's structure and ground state.", "r²SCAN puts Cu's and Ag's filled d levels too high, so such a compound's gap is typically 0.6 to 1.1 eV too narrow, and can close."], "caution": "Some of these results are doubtful; see the notes after them.", "values": {"host_band_gap_eV": 2.12, "stable_charges": null, "transition_levels": [{"charges": "+2/+1", "above_valence_band_eV": null, "below_conduction_band_eV": null}], "formation_energy_with_fermi_level_at_valence_band_top_eV": {"+2": 3.08, "+1": null}, "formation_energy_with_fermi_level_in_mid_gap_eV": null, "growth_for_these_energies": {"favours_the_defect": "most", "chemical_potentials_from_elements_at_0_K_eV": {"N": -1.03, "S": -0.53}, "in_equilibrium_with": ["elemental Ag", "N₂ gas at 1000 K and 1 bar", "elemental Sb"]}, "unpaired_electrons": {"+2": 1}}, "structure": {"cell": {"a": 12.796, "b": 4.627, "c": 13.274, "beta": 98.65}, "sites": [["Ag", "4a", 0, 0, 0], ["Ag", "4e", 0, 0.4918, 0.25], ["Sb", "8f", 0.2451, 0.0244, 0.8722], ["S", "8f", 0.1087, 0.3075, 0.4142], ["S", "8f", 0.1439, 0.1522, 0.699]], "relaxed_in": "r²SCAN", "starting_structure": "a measured one from the Crystallography Open Database"}, "ground_state": {"method": "r²SCAN", "program": "our DFT code", "energy_above_hull_meV_per_atom": 0, "magnetic_order": "none"}, "notes_on_the_results": {"notes": ["Charges from +3 to −1 were calculated, in a supercell of 80 atoms whose images lie 12.8 Å apart. There, at one mean-value k-point, away from Γ, VASP relaxed 14 defect structures with PBEsol, and then, with r²SCAN, the best at each charge that the defect held. A relaxation stops, often at its first step in the second functional, once it is predicted to gain under 4 meV more in the first or 8 meV in the second, and that gain is counted. One that runs out of steps may have up to 50 meV left. The size correction (after Kumagai and Oba) uses a static permittivity of 11 to 21 by axis. Of two sites it is on the one that is lowest at a charge of −1, by 0.23 eV in PBEsol. Its other charges were started only there, and on another site its levels may differ.", "Aligned by the mean electrostatic potential, HSE06's valence-band top lies 0.39 eV below r²SCAN's, and its conduction-band bottom 0.13 eV above r²SCAN's, whose gap is 1.59 eV with the supercell's settings. These values leave out spin–orbit coupling, which narrows the ground state's gap by 0.03 eV. Unless it is said below, a deep level stays put while those edges move, so its depth changes by that edge's shift.", "The level (+2/+1) isn't given: a further electron may well be held like the one before it, but this method can't show how deeply.", "At a charge of −1, it has 2 Sb at 2.03 Å and 2 Ag at 2.27 to 3.13 Å, where S had 2 Sb at 2.51 to 2.53 Å and 2 Ag at 2.63 to 3.07 Å, and lies 0.4 Å off the site. At a charge of +2, with one unpaired electron and 49% of the atoms' spin on one N, it has 1 S at 1.70 Å, 1 Sb at 2.10 Å and 1 Ag at 2.22 Å, where S had 2 Sb at 2.51 to 2.53 Å and 2 Ag at 2.63 to 3.07 Å (of which 1 Ag is now 3.52 Å away and 1 Sb is now 4.32 Å away), and lies 1.2 Å off the site, and one S atom has moved 0.9 Å towards the defect's site. At a charge of 0 the defect has the localised hole. 26% of its orbital is on one N, with 19% on one Ag and 8% on one S nearby. The N's 2 bonds to Sb, of 2.03 Å, lengthen by 0.04 Å, and its bond to Ag, of 2.27 Å, shortens by 0.05 Å.", "The following capture's numbers are only for information, and aren't settled, since the energy of one of its two charges isn't. At a charge of 0 the defect can capture an electron from the conduction-band bottom, which frees 1.80 eV. The atoms then move, by 3.3 amu^½ Å in mass-weighted distance, and give 0.22 eV to phonons, so the emission peaks at 1.59 eV. Of that relaxation, 0.08 eV is the correction for the cell's size, mostly for the ions' polarisation beyond it. The motion and its forces are only those within the cell. By the forces that set off that motion, the phonons' mean energy is 31 meV, and so the Huang–Rhys factor is 7.0. That makes the band 0.19 eV wide at half its height in the cold, and 0.26 eV at 300 K. The two states' parabolas cross 2.9 eV up, which is the classical barrier to capture without light. Any error in HSE06's gap passes into these energies.", "These further numbers aren't settled. A state at a charge of +1 isn't counted, since this method can't put a further, loosely held hole on the same footing as the trapped first one. If it is counted, then by r²SCAN's own states, at +3, +2, +1, 0 and −1, without the trapped one, (+2/−1) lies 0.17 eV above the valence-band top, and the metastable (+2/+1) lies 0.60 eV above the valence-band top.", "Whether a charge more negative than +1 is stable isn't known, since that turns on an energy that this method can't give.", "These numbers aren't settled, and are only for information. The charges that came out stable are +2, 0 and −1. With the Fermi level at the valence-band top, the formation energy came out at 5.04 eV or less at a charge of +1, 3.27 eV at 0 and 3.59 eV at −1. A bound isn't a run's energy, but that of the next charge with a weakly bound carrier added. A localised carrier's energy is from an orbital of the distorted cell without it, and moves with its band edge from r²SCAN to HSE06. Counted from the valence-band top, the runs put the level (+2/0) at 0.10 eV and the level (0/−1) at 0.32 eV. In mid-gap the formation energy came out at 2.53 eV.", "The remaining notes are on the crystal's structure and ground state.", "Learned potentials relaxed some other structures of this formula and put them higher, and DFT didn't calculate them, so one may still be lower."]}, "run_times": {"this_property": ["Our DFT code, r²SCAN single point (16 atoms, 30 k-points): 12 s on 4 vCPUs (AMD EPYC).", "Our DFT code, HSE06 single point with band energies (16 atoms, 30 k-points, bands at 4 k-points): 2.3 min on 16 vCPUs (AMD EPYC).", "Our DFT code, r²SCAN single point with band energies (16 atoms, 60 k-points, bands at 4 k-points): 20 s on 4 vCPUs (AMD EPYC).", "Our DFT code, r²SCAN DFPT Γ-point phonons, permittivity and Born charges with their ground state (16 atoms, 40 k-points, further k-points of its own for the field's response): 3.3 min on 16 vCPUs (AMD EPYC).", "pydefect, finite-size charge corrections, 19 runs: 2 to 4 s each on 4 vCPUs, summing to 44 s.", "Its runs, timed or not, include those on the perfect crystal, and any on an element, but not those behind its hull of competing phases."]}}